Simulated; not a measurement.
{"formula": "Ba2CaBi2", "space_group": "Ibam", "property": "refractive index and optical absorption", "method": {"name": "r²SCAN with spin–orbit coupling, by independent particles, with the shift that would give HSE06's gap without the coupling, and without excitons, local fields or phonons", "program": "dft", "known_error": "In our tests it missed 15 measured gaps of compounds of Tl, Pb or Bi by 0.4 eV on average, mostly too low, and eight refractive indices were 4% too high."}, "notes": ["Each transition is smeared by 0.1 eV, which limits how well an onset is placed.", "The remaining notes are on the crystal's structure and ground state.", "The ground state's two gaps alone don't show whether spin–orbit coupling has inverted the bands.", "Without spin–orbit coupling, the gap in r²SCAN+rVV10 of a compound of Pb, Bi or Po can be far wider than the real one, as it is in PbTe and Bi₂Te₃.", "With spin–orbit coupling a gap in r²SCAN+rVV10 is usually too narrow, unless the bands are inverted, so it needn't be nearer the real one than the gap without."], "caution": "The crystal's structure or ground state is in some doubt; see the notes after the results.", "values": {"refractive_index_at_long_wavelengths": 3.04, "electronic_permittivity": 9.23, "refractive_index_at_589_nm": 3.61, "refractive_index_at_589_nm_by_polarisation": {"along a": 4.05, "along b": 3.27, "along c": 3.46}, "birefringence_at_long_wavelengths": 0.144, "birefringence_at_589_nm": 0.781, "abbe_number": null, "onset_of_direct_absorption_at_1_per_μm_eV": 0.91, "onset_above_band_gap_eV": 0.11, "onset_of_direct_absorption_at_10_per_μm_eV": 1.77, "direct_absorption_at_589_nm_per_μm": 27, "efficiency_of_an_ideal_solar_cell_0.5_μm_thick_by_direct_absorption_percent": 23.7}, "structure": {"cell": {"a": 8.389, "b": 14.121, "c": 7.315}, "sites": [["Ba", "8j", 0.1563, 0.3559, 0], ["Ca", "4a", 0, 0, 0.25], ["Bi", "8j", 0.2393, 0.1128, 0]], "relaxed_in": "r²SCAN+rVV10", "starting_structure": "a calculated one from the Alexandria database"}, "ground_state": {"method": "r²SCAN+rVV10", "program": "dft", "energy_above_hull_meV_per_atom": 28, "magnetic_order": "none"}, "notes_on_the_results": {"notes": ["Every transition is moved up by 0.20 eV, which without the coupling would make the least direct gap 1.10 eV, as in HSE06. The coupling narrows r²SCAN's least direct gap by 0.28 eV, to 0.62 eV, which the shift makes 0.82 eV. It narrows r²SCAN's band gap by 0.28 eV, and the same change turns the 1.09 eV in HSE06 into 0.80 eV.", "Some polarisation reaches 1 per μm at 0.84 eV, and at 1.45 eV all of them do, a spread of 0.61 eV. By axis, it is first reached at 1.45 eV along a, 0.94 eV along b and 0.84 eV along c.", "Up to 8 eV, the mean ε₂, smoothed by 0.1 eV, has a peak of 10 at 2.7 eV.", "Light of 589 nm lies above the direct gap, so the index there is the real part of a complex one, which we haven't tested and which can change fast with the wavelength. The mean index doesn't rise from 656 nm to 486, where it is 3.85 and 3.27, so it has no Abbe number.", "Sunlight (AM1.5G) offers 54.2 mA/cm² above the band gap of 0.80 eV, of which a film 500 nm thick on a mirror, with no reflection at its front, absorbs 49.6. With only the radiative loss of a perfect absorber with that gap, a film's efficiency would be 23.7%.", "Without the coupling, by the same functional and shift, absorption would reach 1 per μm at 1.21 eV, which is 0.12 eV above its band gap of 1.09 eV; the spread between polarisations would be 0.58 eV; at 589 nm the absorption would be 11 per μm and the index 3.82; a film's efficiency would be 28.6%.", "The remaining notes are on the crystal's structure and ground state.", "Another structure of this formula, one from Alexandria in space group Cmc2_1, lies 26 meV per atom below the crystal."]}, "run_times": {"this_property": ["r²SCAN single point, 2 runs (10 atoms): 11 s (32 k-points) and 21 s (5×5×5 k-mesh) on 4 vCPUs (AMD EPYC).", "r²SCAN single point with band energies (10 atoms, 32 k-points, bands at 59 k-points): 12 s on 16 vCPUs (AMD EPYC).", "r²SCAN single point with band energies (10 atoms, 32 k-points, bands at 12 k-points): 14 s on 4 vCPUs (AMD EPYC).", "HSE06 single point with band energies (10 atoms, 32 k-points, bands at 2 k-points): 26 s on 16 vCPUs (AMD EPYC).", "r²SCAN+SOC single point with band energies (10 atoms, 32 k-points, with a search for the band edges over many further k-points): 14 s on 16 vCPUs (AMD EPYC).", "r²SCAN+SOC ground state and band symmetries (10 atoms, 4×4×4 k-mesh): 67 s on 16 vCPUs (AMD EPYC).", "r²SCAN+SOC single point with independent-particle optics (10 atoms, 135 k-points, 1,080-point k-mesh for the optics, 324 bands): 11 min on 16 vCPUs (AMD EPYC).", "r²SCAN single point with independent-particle optics (10 atoms, 135 k-points, 1,080-point k-mesh for the optics, 162 bands): 60 s on 16 vCPUs (AMD EPYC).", "r²SCAN single point with independent-particle optics (10 atoms, 48 k-points, 162 bands, k·p interpolation between the k-points): 90 s on 4 vCPUs (AMD EPYC).", "Together these used 3.8 vCPU-hours."]}}